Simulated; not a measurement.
{"formula": "Cr4WF12", "space_group": "I4/mmm", "property": "phonon spectrum", "method": {"name": "harmonic phonons by finite displacements in r²SCAN+U", "program": "Our DFT code for the forces and phonopy 4.13 for the interpolation, with our own scripts for the force constants and sums", "known_error": "In our tests of r²SCAN, 11 of 136 crystals with a measured structure had an imaginary mode, and in 7 crystals whose lowest mode was at 20i to 73i cm⁻¹, VASP's lay within 9 cm⁻¹ of it."}, "notes": ["The force constants are from frozen waves at 4 distinct wavevectors, on a superlattice that is at least 13 Å across.", "The LO–TO splitting is from Born charges and ε∞ found by perturbation theory in our DFT code with PBEsol+U, on the crystal as relaxed in PBEsol+U, with a U of 2.8 eV on Cr and 6.2 eV on W, so the longitudinal modes and the highest frequency are less sure than the rest.", "The optical frequencies at Γ are without the shift of the longitudinal modes.", "The zone's boundary is listed only where a wave doubles the cell.", "The dispersion's lines are in the reciprocal axes of the conventional cell, and run from Γ up to the wave that doubles the primitive cell. A point with * is interpolated, which is least sure for the lowest branches, and can make a real mode imaginary. At ζ = 0 the longitudinal modes have their shift for that direction.", "A negative frequency is an imaginary one.", "Wavevectors q are in the reciprocal axes of the conventional cell.", "The values leave out spin–orbit coupling.", "The remaining notes are on the crystal's structure and ground state.", "The gap in r²SCAN+U may be too narrow, but a U on Mo or W can also open a gap in a crystal that is really a metal.", "The magnetic orders were compared without spin–orbit coupling, which is strong on W, and can change which is lowest.", "r²SCAN+U can choose the wrong magnetic order, or give one to a crystal that really has none."], "caution": "Some of these results are doubtful; see the notes after them.", "structure": {"cell": {"a": 8.301, "c": 7.392}, "sites": [["Cr", "8f", 0.25, 0.25, 0.25], ["W", "2a", 0, 0, 0], ["F", "8h", 0.3009, 0.3009, 0], ["F", "16n", 0, 0.2048, 0.165]], "relaxed_in": "r²SCAN+U (U = 1 eV on Cr and 3 eV on W)", "starting_structure": "a calculated one from the Alexandria database"}, "values": {"has_imaginary_modes": true, "most_imaginary_frequency_cm-1": -218, "most_imaginary_at": "Γ", "highest_frequency_cm-1": 650, "optical_frequencies_at_gamma_cm-1": [-218, 80, 80, 94, 96, 97, 111, 115, 115, 125, 127, 157, 167, 167, 186, 186, 205, 235, 240, 246, 249, 257, 269, 269, 306, 314, 326, 326, 327, 327, 351, 360, 371, 371, 373, 373, 390, 410, 410, 429, 429, 442, 451, 498, 546, 546, 562, 562], "highest_longitudinal_frequency_at_gamma_cm-1": 650, "frequencies_at_zone_boundary_cm-1": {"q = (0, 0, 1)": [-210, -24, 63, 63, 102, 102, 105, 109, 115, 115, 119, 119, 128, 137, 167, 167, 167, 167, 195, 234, 236, 236, 236, 241, 241, 245, 271, 284, 308, 319, 319, 332, 332, 351, 351, 353, 395, 410, 410, 410, 414, 418, 418, 435, 445, 451, 512, 546, 546, 557, 578], "q = (1/2, 0, 1/2)": [-106, -74, 52, 59, 63, 83, 86, 107, 112, 132, 135, 137, 139, 146, 146, 157, 157, 168, 173, 174, 232, 242, 254, 256, 263, 268, 291, 314, 321, 327, 333, 336, 337, 348, 356, 356, 366, 380, 384, 387, 390, 393, 402, 417, 444, 446, 504, 573, 573, 596, 597], "q = (1/2, 1/2, 0)": [-70, -69, -32, 32, 57, 76, 91, 104, 118, 122, 125, 126, 128, 140, 150, 155, 155, 169, 185, 186, 232, 238, 242, 244, 253, 266, 284, 289, 295, 314, 321, 329, 345, 350, 360, 371, 371, 379, 395, 404, 407, 429, 432, 442, 442, 467, 505, 546, 546, 563, 566]}, "dispersion_cm-1": {"(ζ, 0, 0)": {"ζ = 0": [-218, 0, 0, 0, 80, 82, 94, 96, 97, 111, 115, 115, 125, 127, 157, 167, 167, 186, 191, 205, 235, 240, 246, 249, 257, 269, 299, 306, 314, 326, 326, 327, 329, 351, 360, 371, 371, 373, 390, 410, 410, 427, 429, 442, 451, 457, 498, 546, 546, 562, 562], "ζ = 1/2*": [-100, -96, 47, 52, 78, 84, 92, 92, 94, 107, 116, 118, 127, 139, 159, 161, 169, 171, 179, 192, 223, 237, 244, 248, 256, 261, 265, 295, 302, 322, 326, 332, 337, 350, 359, 386, 388, 392, 393, 401, 402, 422, 429, 440, 447, 456, 505, 546, 546, 560, 570], "ζ = 1": [-210, -24, 63, 63, 102, 102, 105, 109, 115, 115, 119, 119, 128, 137, 167, 167, 167, 167, 195, 234, 236, 236, 236, 241, 241, 245, 271, 284, 308, 319, 319, 332, 332, 351, 351, 353, 395, 410, 410, 410, 414, 418, 418, 435, 445, 451, 512, 546, 546, 557, 578]}, "(ζ, ζ, 0)": {"ζ = 0": [-218, 0, 0, 0, 80, 82, 94, 96, 97, 111, 115, 115, 125, 127, 157, 167, 167, 186, 191, 205, 235, 240, 246, 249, 257, 269, 299, 306, 314, 326, 326, 327, 329, 351, 360, 371, 371, 373, 390, 410, 410, 427, 429, 442, 451, 457, 498, 546, 546, 562, 562], "ζ = 1/4*": [-164, 12, 33, 66, 68, 80, 84, 90, 103, 108, 112, 113, 127, 140, 155, 164, 168, 185, 186, 189, 215, 240, 247, 248, 251, 269, 292, 294, 301, 322, 327, 329, 339, 350, 359, 370, 372, 392, 394, 398, 408, 429, 429, 442, 445, 464, 502, 546, 546, 563, 564], "ζ = 1/2": [-70, -69, -32, 32, 57, 76, 91, 104, 118, 122, 125, 126, 128, 140, 150, 155, 155, 169, 185, 186, 232, 238, 242, 244, 253, 266, 284, 289, 295, 314, 321, 329, 345, 350, 360, 371, 371, 379, 395, 404, 407, 429, 432, 442, 442, 467, 505, 546, 546, 563, 566]}, "(0, 0, ζ)": {"ζ = 0": [-218, 0, 0, 0, 80, 80, 94, 96, 97, 111, 115, 115, 125, 127, 157, 167, 167, 186, 186, 205, 235, 240, 246, 249, 269, 269, 277, 306, 316, 326, 326, 327, 327, 351, 360, 371, 371, 373, 373, 410, 410, 412, 429, 429, 442, 451, 498, 546, 562, 562, 650], "ζ = 1/2*": [-209, 34, 54, 54, 87, 87, 93, 94, 130, 133, 133, 139, 144, 144, 145, 148, 165, 165, 176, 217, 237, 243, 255, 255, 276, 283, 293, 311, 311, 323, 335, 335, 335, 335, 352, 361, 361, 361, 381, 390, 390, 410, 410, 410, 439, 446, 506, 570, 577, 577, 630], "ζ = 1": [-210, -24, 63, 63, 102, 102, 105, 109, 115, 115, 119, 119, 128, 137, 167, 167, 167, 167, 195, 234, 236, 236, 236, 241, 241, 245, 271, 284, 308, 319, 319, 332, 332, 351, 351, 353, 395, 410, 410, 410, 414, 418, 418, 435, 445, 451, 512, 546, 546, 557, 578]}}, "density_of_states": {"bin_width_cm-1": 40, "percent_of_modes": [1, 6, 10, 12, 7, 3, 10, 6, 10, 10, 8, 4, 2, 2, 6, 1, 0], "percent_imaginary": 3.2}, "mean_frequency_cm-1": null, "zero_point_energy_meV_per_atom": null, "vibrational_entropy_J_per_K_mol_atoms": null, "isochoric_heat_capacity_J_per_K_mol_atoms": null}, "ground_state": {"method": "r²SCAN+U", "program": "our DFT code", "energy_above_hull_meV_per_atom": 239, "magnetic_order": "ferromagnetic"}, "notes_on_the_results": {"notes": ["There are imaginary modes at 4 of the 4 wavevectors that were calculated. The lowest calculated mode is 218i cm⁻¹ at Γ. It has 100% of its kinetic energy on F, and moves the atoms mostly perpendicular to c. F moves furthest. So the crystal would distort at 0 K, unless zero-point motion prevents it. Heat can make such a structure stable, which harmonic phonons can't show.", "The sums over the modes don't count as values, since they need every mode to be real. With every imaginary mode, which is 3.2% of all, taken as a real one of the same size, the sums over the zone give a mean frequency of 276 cm⁻¹, a zero-point energy of 51.3 meV per atom, and at 298 K an entropy of 24.8 and a heat capacity of 21.0 J/(K·mol of atoms). The lowest gap in the spectrum runs from 467 to 498 cm⁻¹.", "The forces are those of its calculated ferromagnetic order at 0 K.", "The remaining notes are on the crystal's structure and ground state.", "The lowest calculated mixture of competing phases rests on the fitted energy of W, with which that metal's compounds are usually off by 0.1 eV for each of its atoms, and seldom by over 0.3. Alloys and other metal-rich compounds of W are left out in r²SCAN+U, and one of them might lower the mixture.", "The gap depends on the magnetic order: on the k-points of the final runs in r²SCAN+U, an order with opposed spins at +3.1 meV per Cr or W atom has a gap about 0.4 eV wider than the given order's."]}, "run_times": {"this_property": ["Our DFT code, r²SCAN+U single point (17 atoms, 128 k-points, spin-polarised): 29 s on 4 vCPUs (AMD EPYC).", "Our DFT code, r²SCAN+U single point, 40 runs (spin-polarised): from 26 s (17 atoms, 128 k-points) to 2.2 min (34 atoms, 64 k-points) on 16 vCPUs (AMD EPYC), summing to 44 min.", "Our DFT code, PBEsol+U single point, 5 runs (17 atoms, spin-polarised): from 7 s (32 k-points) to 21 s (192 k-points) on 4 vCPUs (AMD EPYC), summing to 53 s.", "Our DFT code, PBEsol+U search for the lowest filling of the orbitals, 2 runs (17 atoms, 16 k-points, spin-polarised, light settings): 7 to 24 s each on 4 vCPUs (AMD EPYC).", "Our DFT code, PBEsol+U relaxation (17 atoms, 32 k-points, spin-polarised, 6 steps): 16 s on 4 vCPUs (AMD EPYC).", "Our DFT code, PBEsol+U single point with band energies (17 atoms, 192 k-points, bands at 35 k-points, spin-polarised): 13 s on 16 vCPUs (AMD EPYC).", "Our DFT code, PBEsol+U single point with band energies (17 atoms, 192 k-points, bands at 17 k-points, spin-polarised): 25 s on 4 vCPUs (AMD EPYC).", "Our DFT code, PBEsol+U DFPT permittivity and Born charges with their ground state (17 atoms, 5×5×5 k-mesh, further k-points of its own for the field's response, spin-polarised): 62 s on 16 vCPUs (AMD EPYC).", "phonopy, phonon spectrum and thermal properties from given force constants (17 atoms): 5 s on 4 vCPUs (AMD EPYC).", "phonopy, phonon density of states from given force constants (17 atoms): 3 s on 4 vCPUs (AMD EPYC).", "phonopy, phonon dispersion from given force constants (17 atoms): 2 s on 4 vCPUs (AMD EPYC).", "Together these used 12 vCPU-hours."]}}